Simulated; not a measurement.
{"formula": "Y2MgRu", "space_group": "Pnma", "property": "optical response and colour of a metal", "method": {"name": "r²SCAN", "program": "dft", "known_error": "In our tests on 21 metals, its reflectance near 633 nm missed the measured one by 4 percentage points in the median, but by 19 to 28 in copper, TiN and AuAl₂, and in an earlier test by 38 in VN."}, "notes": ["The spectrum is that of independent particles, without local fields or spin–orbit coupling. The free electrons' damping isn't calculated, but taken as 0.1 eV. The transitions between bands are smeared by 0.1 eV, and their lifetimes, which would smooth peaks and dips, are left out.", "A reflectance is a flat surface's at normal incidence, and the colour is that of its mirror reflection in daylight. They and ε are means over polarisations. The film is free-standing and has that mean ε, and the sunlight is AM1.5G. The sphere is far smaller than the wavelength, and a value for a range is a mean over photon energy.", "The lowest plasmon is taken as the first energy at which ε₁ rises through zero with an ε₂ under 2, or under 5 if that zero is sharp. The strongest peak of energy loss can lie far higher. Over 8 eV ε₁ often grazes zero, so the plasmon can be many eV wide, and another zero could have counted. Its energy hasn't been tested against measurement."], "structure": {"cell": {"a": 7.536, "b": 7.255, "c": 7.462}, "sites": [["Y", "8d", 0.1629, 0.0036, 0.1607], ["Mg", "4c", 0.0093, 0.25, 0.4816], ["Ru", "4c", 0.3623, 0.25, 0.3638]], "relaxed_in": "r²SCAN", "starting_structure": "a calculated one from the Open Quantum Materials Database"}, "values": {"unscreened_plasma_energy_of_free_electrons_eV": 2.31, "least_unscreened_plasma_energy_over_polarisations_eV": 2.07, "polarisation_of_plasmon_and_onset": "along c", "lowest_plasmon_eV": 11.09, "interband_onset_eV": null, "reflectance_percent": {"450 nm": 59, "550 nm": 55, "633 nm": 56, "650 nm": 56}, "permittivity_at_633_nm": {"ε1": -2.0, "ε2": 21}, "interband_ε2": {"0.5 eV": 68, "0.75 eV": 48, "1 eV": 36, "1.25 eV": 28, "1.5 eV": 23, "2 eV": 20, "3 eV": 12, "5 eV": 4.9}, "plasmonic_quality_−ε1/ε2_at_633_nm": 0.1, "colour_CIELAB": {"L*": 80, "a*": 1, "b*": -3, "C*": 3}, "sunlight_absorbed_by_an_opaque_piece_percent": 41, "daylight_through_a_10_nm_film_percent": 23, "width_of_hyperbolic_range_eV": 0.0, "absorption_of_a_small_sphere_in_water_um2_per_um3": {"400 to 700 nm": 16, "700 to 1350 nm": 5.4}, "mean_interband_ε2_from_800_to_2500_nm": 38}, "ground_state": {"method": "r²SCAN", "program": "dft", "energy_above_hull_meV_per_atom": 71, "magnetic_order": "none"}, "notes_on_the_results": {"notes": ["The free electrons' plasma energy is 2.31 eV (2.4 along a, 2.1 along b and 2.4 along c). The plasmon is given for light polarised along c, where the crystal conducts best. With the transitions between bands, the lowest plasmon lies at 11.09 eV, where that polarisation's ε₁ rises through zero and ε₂, with the free electrons' part, is 0.72.", "For light polarised along c, the ε₂ of the transitions between bands is already over 1 at 0.3 eV, the lowest energy that is looked at, so no onset is given. A clear window, in which it stays under 1 just above the plasmon, is looked for only where the plasmon lies under 5 eV.", "At 633 nm, depending on the polarisation, it reflects 57% along a, 54% along b and 57% along c, a contrast of 3 points.", "The absorption of a small sphere of it in water has no strong, clear peak between 0.5 and 5 eV, but rises to 98 μm² per μm³ by 5 eV. The sphere's plasmon needs ε₁ near −3.5 and a small ε₂.", "From 0.68 eV to 1.10 eV, ε₁ is negative for one polarisation and positive for another, and that is the widest of several such stretches. But to count as hyperbolic it has to be larger in size than ε₂ in both, and no such range is 0.05 eV wide. Within that stretch it comes nearest at 0.86 eV, where ε is 1.1 + 41i along a, −0.83 + 44i along b and −13 + 46i along c.", "The remaining notes are on the crystal's structure and ground state.", "The crystal lies 71 meV per atom above another structure of this formula, one built by analogy with a form of Sc₂MgRu, in space group P4/mmm."]}, "run_times": {"this_property": ["r²SCAN single point with independent-particle optics (16 atoms, 150 k-points, 75-point k-mesh for the optics, 270 bands, k·p interpolation between the k-points): 38 s on 16 vCPUs (Intel Xeon)."]}}